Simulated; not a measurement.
{"formula": "Tl2CaO2", "space_group": "R-3m", "property": "lattice thermal conductivity", "of": {"temperature_K": 600}, "method": {"name": "the phonons' Boltzmann equation with three-phonon, four-phonon and isotope scattering, and wave-like tunnelling between branches, on forces from r²SCAN+rVV10", "program": "The DFT code, phono3py 4.13 and FourPhonon 1.3, with our own scripts for the force constants", "known_error": "In our tests near 300 K, some in PBEsol, crystals that were too anharmonic for this method or had imaginary modes came out at 0.3 to 4 times the measured value."}, "notes": ["The crystal is taken as perfectly ordered, and any mixing of its elements on one kind of site, as in a solid solution, would usually lower the conductivity, and greatly if their masses differ widely.", "Wavevectors q are in the reciprocal axes of the conventional cell.", "The vibrations are calculated without spin–orbit coupling, which can shift them with such heavy atoms.", "The remaining notes are on the crystal's structure and ground state.", "The gap in r²SCAN+rVV10 is typically 20 to 30% too narrow, by our tests."], "caution": "Some of these results are doubtful; see the notes after them.", "structure": {"cell": {"a": 3.451, "c": 27.499}, "sites": [["Tl", "6c", 0, 0, 0.2289], ["Ca", "3a", 0, 0, 0], ["O", "6c", 0, 0, 0.3804]], "relaxed_in": "r²SCAN+rVV10", "starting_structure": "a guess, made by putting other elements into another crystal's structure, and relaxing or resizing it with learned potentials"}, "values": {"conductivity_W_per_m_K": null}, "ground_state": {"method": "r²SCAN+rVV10", "program": "dft", "energy_above_hull_meV_per_atom": 0, "magnetic_order": "none"}, "notes_on_the_results": {"notes": ["The conductivity isn't settled, since in displacements as large as thermal motion's at 600 K the cubic forces are 30.8% of the harmonic ones, and we trust force constants of the lattice at rest only up to 30%. Its phonons' widths are on average 7.9% of their frequencies. The fitted force constants give no imaginary phonon.", "The solution itself came to 1.85 W/(m K), as a mean over directions. That and the figures below may be far off, and count as no values. In our tests, crystals that were too anharmonic mostly came out at 0.4 to 0.9 times their measured conductivities, but CuI at 4 times. The force constants were fitted to the forces in 114 randomly displaced supercells, with Born charges found by perturbation theory with r²SCAN.", "By direction, the solution came to 2.50 W/(m K) in the plane of a and b, and 0.56 along c. The lowest isn't settled, since much of it is tunnelling between modes, which this method overestimates across weakly bound layers or chains.", "The heat capacity is 2.14 MJ/(m³ K). In displacements as large as classical thermal motion's, the cubic forces are 31% of the harmonic ones. The strongest bonds set that figure, which says little of a loosely held atom. Over all the modes, most of which carry little heat, the phonons' widths are on average 7.9% of their frequencies. Four-phonon collisions make 23% of the scattering of those that carry the heat.", "Half of the heat is carried by phonons below 61 cm⁻¹, and nine tenths below 249, in a spectrum that reaches 503. Half is carried by free paths of over 3.8 nm, in modes that hold 6.8% of the heat capacity. Half is carried by phonons that are faster than 1.9 km/s, and half by those that live longer than 2.9 ps. These medians follow whichever modes still carry the heat, so more scattering can raise them.", "By frequency, in steps of 50 cm⁻¹ from zero, the shares of the heat are 40, 21, 5, 15, 10, 3, 1 and 1%, with 5% above 400. By branch, counted from the lowest at each wavevector, the first 6 carry 17, 11, 14, 9, 6 and 3%, and the other 9 together 40%.", "These are the 8 modes with the largest shares of the heat on this mesh of 2,601 wavevectors, each with its number of equivalent wavevectors, its frequency, speed and lifetime, and their joint share: branch 3 at q = (1/17, 0, 0), ×6, 23 cm⁻¹, 3.3 km/s, 11 ps, 1.6%; branch 3 at q = (0, 0, 1/3), ×2, 9 cm⁻¹, 2.2 km/s, 140 ps, 1.6%; branch 3 at q = (1/17, 0, 1/3), ×6, 24 cm⁻¹, 3.1 km/s, 13 ps, 1.4%; branch 1 at q = (1/17, 0, 0), ×6, 9 cm⁻¹, 1.5 km/s, 38 ps, 1.1%; branch 1 at q = (0, 1/17, 1/3), ×6, 11 cm⁻¹, 1.4 km/s, 50 ps, 1.1%; branch 2 at q = (1/17, 0, 0), ×6, 13 cm⁻¹, 1.9 km/s, 19 ps, 0.9%; branch 3 at q = (0, 1/17, 1/3), ×6, 24 cm⁻¹, 3.2 km/s, 8.2 ps, 0.9%; branch 2 at q = (0, 1/17, 1/3), ×6, 14 cm⁻¹, 1.8 km/s, 26 ps, 0.9%. The modes nearest Γ also stand for the longer waves that the mesh misses, so their shares, and those of the lowest frequencies, depend on the mesh. The four-phonon rates are sampled at random, so the lifetime and share of a mode that is scattered mostly that way can be far off.", "It would be 36% higher without four-phonon scattering, the same with one isotope of each element, and 4% lower by relaxation times, which treat every collision as resisting the flow. Tunnelling between modes gives 11% of it, or 0.19 W/(m K), which is left out of the shares of the heat above. Our own correction for the longest sound waves, which phono3py's mesh samples poorly, gives 4% of the conductivity. In grains of 100 nm, whose walls scatter every phonon, it is 1.68 W/(m K), or 91% as much. That includes 0.20 W/(m K) of tunnelling, which was calculated again with the walls' scattering added to the modes' widths. Of the heat in those grains, tunnelling aside, half is carried below 67 cm⁻¹ and nine tenths below 254, and the lowest three branches carry 37%. Tunnelling isn't calculated again for the mean values without four-phonon scattering and with one isotope of each element, but is held at 0.19 W/(m K).", "By the fitted force constants, the lowest optical mode at Γ is 35 cm⁻¹, moving the atoms mostly perpendicular to c, with 100% of its kinetic energy on Tl; and the lowest mode of the waves that double the cell, at q = (0, 0, 3/2), is 16 cm⁻¹, moving the atoms mostly perpendicular to c, with 86% of its kinetic energy on Tl. Under 40 cm⁻¹ the fit can be off by tens of cm⁻¹, and can hide a weak instability. A mode can be low because its atoms are heavy, so these shares needn't show which atom is held most loosely.", "At 600 K its phonons are strongly damped. Heat then also shifts their frequencies, which is left out, and can change the value by a third or more.", "A separate calculation of its harmonic spectrum, by frozen waves, found no imaginary mode at its own wavevectors."]}, "run_times": {"this_property": ["Drawing of randomly displaced supercells: 1 s on 4 vCPUs (Intel Xeon).", "r²SCAN+rVV10 single point, 116 runs: from 6 s (20 atoms, 2×2×2 k-mesh) to 32 s (30 atoms, 2×2×2 k-mesh) on 4 vCPUs (Intel Xeon), summing to 31 min.", "r²SCAN+rVV10 single point, 2 runs (30 atoms, 12 k-points): 8 to 12 s each on 16 vCPUs (Intel Xeon).", "r²SCAN DFPT permittivity and Born charges with their ground state (5 atoms, 169 k-points, further k-points of its own for the field's response): 30 s on 4 vCPUs (Intel Xeon).", "phono3py and FourPhonon, phonon Boltzmann transport with three-phonon scattering and randomly sampled four-phonon processes, after a fit of force constants to given forces (5 atoms, 2,601 three-phonon q-points): 3.8 min on 16 vCPUs (AMD EPYC).", "Together these used 3.2 vCPU-hours."]}}